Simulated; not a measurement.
{"formula": "Tl2SrSiO4", "space_group": "Pmn2_1", "property": "refractive index and optical absorption", "method": {"name": "r²SCAN+rVV10 by independent particles, moved to HSE06's gap, without excitons, local fields, phonons or spin–orbit coupling", "program": "dft", "known_error": "In our tests on 54 crystals with direct gaps over 1.2 eV, it missed the refractive index measured below the gap by 3% on average, while Abbe numbers were about a quarter too high, and absorption near the edge was often only half the measured."}, "notes": ["Local fields would lower the index and the absorption most for light polarised perpendicular to its layers. In our tests on four layered semiconductors, that index less the one within the layers was 0.2 to 0.6 too high, so a large birefringence may be half the real one, and a small one many times too small or of the wrong sign. If p, d or f levels of Tl form a band edge, spin–orbit coupling mixes them, which can brighten a weak or forbidden transition, though not one that parity forbids, and can shrink the spread between polarisations.", "The onsets share the error of HSE06's gap. In our tests on 150 semiconductors to which it gave 1 to 4 eV, HSE06 missed the measured gap by 0.3 eV on average, and was up to about 1 eV too narrow in ionic ones.", "Coordinates of k are in the reciprocal axes of the conventional cell.", "The remaining notes are on the crystal's structure and ground state.", "The gap in r²SCAN+rVV10 is typically 20 to 30% too narrow, by our tests."], "caution": "Some of these results are doubtful; see the notes after them.", "structure": {"cell": {"a": 7.19, "b": 7.802, "c": 5.378}, "sites": [["Tl", "4b", 0.2517, 0.1619, 0], ["Sr", "2a", 0, 0.3981, 0.4928], ["Si", "2a", 0, 0.6098, 0.9974], ["O", "2a", 0, 0.3963, 0.0142], ["O", "2a", 0, 0.6649, 0.703], ["O", "4b", 0.1879, 0.6747, 0.1364]], "relaxed_in": "r²SCAN+rVV10", "starting_structure": "a calculated one from the Alexandria database"}, "values": {"refractive_index_at_long_wavelengths": 2.07, "electronic_permittivity": 4.3, "refractive_index_at_589_nm": 2.19, "refractive_index_at_589_nm_by_polarisation": {"along a": 2.25, "along b": 2.14, "along c": 2.18}, "birefringence_at_long_wavelengths": 0.055, "birefringence_at_589_nm": 0.109, "abbe_number": null, "onset_of_direct_absorption_at_1_per_μm_eV": 2.61, "onset_above_band_gap_eV": 0.92, "onset_of_direct_absorption_at_10_per_μm_eV": 3.62, "direct_absorption_at_589_nm_per_μm": 0.24, "efficiency_of_an_ideal_solar_cell_0.5_μm_thick_by_direct_absorption_percent": 8.8}, "ground_state": {"method": "r²SCAN+rVV10", "program": "dft", "energy_above_hull_meV_per_atom": 89, "magnetic_order": "none"}, "notes_on_the_results": {"notes": ["Every transition is moved up by 0.42 eV, which makes the least direct gap 1.90 eV, as in HSE06. The band gap in HSE06 is 1.70 eV, and without phonons nothing is absorbed between the two.", "The transition across r²SCAN+rVV10's least direct gap, at a point near k = (0, 0.17, 0), is weak: its Kane energy 2|p|²/m is 0.09 eV, as a mean over polarisations (0.26 along a, 0.00 along b and 0.00 along c). The first transition at that point whose mean Kane energy is 1 eV or more lies 2.38 eV higher.", "Direct absorption that is under 1 per μm, but can still matter in a thick piece, begins at the least direct gap of 1.90 eV.", "Some polarisation reaches 1 per μm at 2.57 eV, and at 3.32 eV all of them do, a spread of 0.75 eV. By axis, it is first reached at 2.57 eV along a, 3.32 eV along b and 3.29 eV along c.", "Up to 9 eV, the mean ε₂, smoothed by 0.1 eV, has peaks of 5.2 at 4.4 eV, 5.0 at 5.0 eV and 5.1 at 5.8 eV.", "Light of 589 nm lies above the direct gap, so the index there is the real part of a complex one, which we haven't tested and which can change fast with the wavelength. The mean index rises by 0.1230 from 656 to 486 nm, for an Abbe number of 9.7, which doesn't count, since the crystal absorbs at or near those wavelengths.", "Sunlight (AM1.5G) offers 22.6 mA/cm² above the band gap of 1.70 eV, of which a film 500 nm thick on a mirror, with no reflection at its front, absorbs 7.0 by direct transitions. With only the radiative loss of a perfect absorber with that gap, a film's efficiency would be 8.8%.", "Spin–orbit coupling, which is left out, narrows the least direct gap by 0.06 eV, and may move the onsets by as much."]}, "run_times": {"this_property": ["HSE06 single point with band energies (16 atoms, 54 k-points, bands at 2 k-points): 33 s on 16 vCPUs (Intel Xeon).", "r²SCAN+rVV10 single point with independent-particle optics (16 atoms, 60 k-points, 30-point k-mesh for the optics, 134 bands, k·p interpolation between the k-points): 2.3 min on 4 vCPUs (Intel Xeon).", "r²SCAN+rVV10 single point with independent-particle optics (16 atoms, 60 k-points, 1 k-point for the optics, 33 empty bands): 73 s on 4 vCPUs (Intel Xeon).", "Together these used 23 vCPU-minutes."]}}